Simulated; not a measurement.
{"formula": "PtRh2Te2", "space_group": "Ibam", "property": "optical response and colour of a metal", "method": {"name": "r²SCAN", "program": "dft", "known_error": "In our tests on 21 metals, its reflectance near 633 nm missed the measured one by 4 percentage points in the median, but by 19 to 28 in copper, TiN and AuAl₂, and in an earlier test by 38 in VN."}, "notes": ["The spectrum is that of independent particles, without local fields or spin–orbit coupling. The free electrons' damping isn't calculated, but taken as 0.1 eV. The transitions between bands are smeared by 0.1 eV, and their lifetimes, which would smooth peaks and dips, are left out.", "A reflectance is a flat surface's at normal incidence, and the colour is that of its mirror reflection in daylight. They and ε are means over polarisations. The film is free-standing and has that mean ε, and the sunlight is AM1.5G. The sphere is far smaller than the wavelength, and a value for a range is a mean over photon energy.", "The lowest plasmon is taken as the first energy at which ε₁ rises through zero with an ε₂ under 2, or under 5 if that zero is sharp. The strongest peak of energy loss can lie far higher. Over 8 eV ε₁ often grazes zero, so the plasmon can be many eV wide, and another zero could have counted. Its energy hasn't been tested against measurement."], "structure": {"cell": {"a": 6.567, "b": 10.808, "c": 5.299}, "sites": [["Pt", "4a", 0, 0, 0.25], ["Rh", "8j", 0.1292, 0.3893, 0], ["Te", "8j", 0.249, 0.652, 0]], "relaxed_in": "r²SCAN", "starting_structure": "a calculated one from the Alexandria database"}, "values": {"unscreened_plasma_energy_of_free_electrons_eV": 2.96, "least_unscreened_plasma_energy_over_polarisations_eV": 2.67, "polarisation_of_plasmon_and_onset": "along c", "lowest_plasmon_eV": 20.87, "interband_onset_eV": null, "reflectance_percent": {"450 nm": 53, "550 nm": 53, "633 nm": 55, "650 nm": 56}, "permittivity_at_633_nm": {"ε1": 0.43, "ε2": 23}, "interband_ε2": {"0.5 eV": 50, "0.75 eV": 43, "1 eV": 38, "1.25 eV": 36, "1.5 eV": 30, "2 eV": 23, "3 eV": 13, "5 eV": 7.5}, "colour_CIELAB": {"L*": 78, "a*": 3, "b*": 1, "C*": 3}, "sunlight_absorbed_by_an_opaque_piece_percent": 43, "daylight_through_a_10_nm_film_percent": 23, "width_of_hyperbolic_range_eV": 0.0, "absorption_of_a_small_sphere_in_water_um2_per_um3": {"400 to 700 nm": 15, "700 to 1350 nm": 4.4}, "mean_interband_ε2_from_800_to_2500_nm": 38}, "ground_state": {"method": "r²SCAN", "program": "dft", "energy_above_hull_meV_per_atom": 67, "magnetic_order": "none"}, "notes_on_the_results": {"notes": ["The free electrons' plasma energy is 2.96 eV (2.7 along a, 2.9 along b and 3.2 along c). The plasmon is given for light polarised along c, where the crystal conducts best. That polarisation's ε₁ first rises through zero at 0.85 eV, but with an ε₂ of 35 that is too damped to count as a plasmon. The lowest zero that is sharp, or has little loss, is the plasmon at 20.87 eV.", "For light polarised along c, the ε₂ of the transitions between bands is already over 1 at 0.3 eV, the lowest energy that is looked at, so no onset is given. A clear window, in which it stays under 1 just above the plasmon, is looked for only where the plasmon lies under 5 eV.", "At 633 nm, by axis, ε is 0.77 + 21i along a, −0.63 + 19i along b and 1.1 + 29i along c. Depending on the polarisation, it reflects 54% along a, 53% along b and 59% along c, a contrast of 6 points.", "The absorption of a small sphere of it in water has no strong, clear peak between 0.5 and 5 eV, but rises to 56 μm² per μm³ by 5 eV. The sphere's plasmon needs ε₁ near −3.5 and a small ε₂.", "From 4.02 eV to 5.59 eV, ε₁ is negative for one polarisation and positive for another, and that is the widest of several such stretches. But to count as hyperbolic it has to be larger in size than ε₂ in both, and no such range is 0.05 eV wide. Within that stretch it comes nearest at 4.92 eV, where ε is −1.4 + 8.3i along a, 1.3 + 7.2i along b and 1.1 + 7.1i along c."]}, "run_times": {"this_property": ["r²SCAN single point with independent-particle optics (10 atoms, 320 k-points, 160-point k-mesh for the optics, 170 bands, k·p interpolation between the k-points): 1.9 min on 4 vCPUs (AMD EPYC)."]}}